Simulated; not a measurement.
{"formula": "Hf2Rh2SbAs", "space_group": "Pm", "property": "refractive index and optical absorption", "method": {"name": "r²SCAN by independent particles, moved to HSE06's gap, without excitons, local fields, phonons or spin–orbit coupling", "program": "dft", "known_error": "In our tests on 54 crystals with direct gaps over 1.2 eV, it missed the refractive index measured below the gap by 3% on average, while Abbe numbers were about a quarter too high, and absorption near the edge was often only half the measured."}, "notes": ["The onsets share the error of HSE06's gap. In our tests on 13 compounds of Ru, Rh or Os without moments, to which it gave under 2.3 eV, HSE06's gap was always wider than the measured one, by 0.35 eV on average."], "caution": "Some of these results are doubtful; see the notes after them.", "values": {"refractive_index_at_long_wavelengths": 3.82, "electronic_permittivity": 14.6, "refractive_index_at_589_nm": 4.45, "birefringence_at_long_wavelengths": 0.004, "birefringence_at_589_nm": 0.007, "abbe_number": null, "onset_of_direct_absorption_at_1_per_μm_eV": 1.38, "onset_above_band_gap_eV": 0.04, "onset_of_direct_absorption_at_10_per_μm_eV": 2.25, "direct_absorption_at_589_nm_per_μm": 8.4, "efficiency_of_an_ideal_solar_cell_0.5_μm_thick_by_direct_absorption_percent": 31.9}, "structure": {"cell": {"a": 10.668, "b": 4.356, "c": 10.671, "beta": 109.49}, "sites": [["Hf", "1a", 0, 0, 0], ["Hf", "1a", 0.2431, 0, 0.7516], ["Hf", "1a", 0.4938, 0, 0.4886], ["Hf", "1a", 0.7483, 0, 0.247], ["Hf", "1b", 0.1208, 0.5, 0.3655], ["Hf", "1b", 0.3688, 0.5, 0.1232], ["Hf", "1b", 0.6267, 0.5, 0.8769], ["Hf", "1b", 0.869, 0.5, 0.6212], ["Rh", "1a", 0.2441, 0, 0.9992], ["Rh", "1a", 0.4968, 0, 0.7473], ["Rh", "1a", 0.7417, 0, 0.4922], ["Rh", "1a", 0.9974, 0, 0.2436], ["Rh", "1b", 0.1198, 0.5, 0.6255], ["Rh", "1b", 0.3693, 0.5, 0.3664], ["Rh", "1b", 0.6256, 0.5, 0.1268], ["Rh", "1b", 0.877, 0.5, 0.8765], ["Sb", "1a", 0.4968, 0, 0.9988], ["Sb", "1a", 0.7471, 0, 0.747], ["Sb", "1a", 0.9963, 0, 0.4962], ["Sb", "1b", 0.3708, 0.5, 0.6214], ["As", "1a", 0.2454, 0, 0.2452], ["As", "1b", 0.1211, 0.5, 0.8738], ["As", "1b", 0.6204, 0.5, 0.3701], ["As", "1b", 0.8731, 0.5, 0.1223]], "relaxed_in": "r²SCAN", "starting_structure": "a calculated one from the Open Quantum Materials Database"}, "ground_state": {"method": "r²SCAN", "program": "dft", "energy_above_hull_meV_per_atom": 17, "magnetic_order": "none"}, "notes_on_the_results": {"notes": ["Every transition is moved up by 0.27 eV, which makes the least direct gap 1.35 eV, as in HSE06. That is also its band gap, to within 0.02 eV.", "The transition across r²SCAN's least direct gap, at Γ, is allowed: its Kane energy 2|p|²/m is 1.94 eV, as a mean over polarisations. That is summed over the 3 transitions within about 0.03 eV of the lowest.", "The polarisations' onsets lie close together: their spread, from where one reaches 1 per μm to where all do, is 0.01 eV.", "Up to 8 eV, the mean ε₂, smoothed by 0.1 eV, has peaks of 26 at 3.2 eV, 23 at 3.8 eV and 18 at 5.4 eV.", "Light of 589 nm lies above the direct gap, so the index there is the real part of a complex one, which we haven't tested and which can change fast with the wavelength. The mean index rises by 0.6503 from 656 to 486 nm, for an Abbe number of 5.3, which doesn't count, since the crystal absorbs at or near those wavelengths.", "Sunlight (AM1.5G) offers 35.0 mA/cm² above the band gap of 1.34 eV, of which a film 500 nm thick on a mirror, with no reflection at its front, absorbs 33.1. With only the radiative loss of a perfect absorber with that gap, a film's efficiency would be 31.9%.", "The remaining notes are on the crystal's structure and ground state.", "Without spin–orbit coupling, a narrow gap in r²SCAN of a compound of Sb, Te, Hg or Tl can be too wide as well as too narrow."]}, "run_times": {"this_property": ["HSE06 single point with band energies (24 atoms, 48 k-points, bands at 5 k-points): 2.7 min on 32 vCPUs (Intel Xeon).", "r²SCAN single point with independent-particle optics (24 atoms, 40 k-points, 20-point k-mesh for the optics, 403 bands, k·p interpolation between the k-points): 5.3 min on 4 vCPUs (AMD EPYC).", "r²SCAN single point with independent-particle optics (24 atoms, 40 k-points, 1 k-point for the optics, 114 empty bands): 3.2 min on 4 vCPUs (AMD EPYC).", "Together these used 2.0 vCPU-hours."]}}